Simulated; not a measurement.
{"material": "amorphous SiO₂/largely crystalline HfO₂ with an oxide layer of 50% Dy and 50% Zr, at 3.6×10¹⁴ cations/cm²", "family": "thinner and thicker dipole layers between amorphous silica and largely crystalline hafnia", "design": {"dopant": "Dy", "codopant": "Zr", "share": 50, "cations": 4}, "added_cations_1e14_per_cm2": {"Dy": 1.81, "Zr": 1.81}, "method": "Learned potentials made this structure. NEP89 quenched the two films, and PET-MAD relaxed them, and then, with every mass set to 25 u, melted the middle of the stack at 5000 K, held it at 3200 K for 4.5 ps, cooled it to 1400 K in 9 ps and then to 100 K, and relaxed it. r²SCAN in our DFT code at 500 eV (PAW, Γ point, dipole correction) then relaxed it for up to 12 steps, towards 0.12 eV/Å. Atoms tagged 0 stayed where the potentials put them, and those tagged 2 moved as one body. The undoped stacks' and crystalline oxides' values were calculated beforehand in our DFT code, with the same PAW files. A threshold shift is the vacuum step of a blank, which is the same stack with a layer of HfO₂, less this stack's. The learned potential is poor for open 4f shells, so it melted Y in place of Dy, and only the DFT relaxation tells the two apart. There Dy is trivalent, with its 4f electrons held in the core, so their levels are left out of the gap. The blank's layer has as many cations as this one. What HSE06 adds to the blank is taken from a blank with eight. No cell was tested for whether bonds still join the silica to the hafnia.", "check_against_measurements": "At this dose the method failed its check. With La, Al and Y, mean shifts from the blank were 0.165 V off, where predicting no shift gives 0.166, though the three came out in the measured order. From the stack with no layer, which wasn't the check's zero, they were 0.05 V off. The measured values were interpolated or scaled from other doses, and the other elements and quantities are unchecked at this one. Measured with Dy alone, in other stacks: about −0.25 V from a 1 nm cap, of which an unknown share reached the interface (Van Elshocht et al., Journal of Vacuum Science and Technology B 27, 209, 2009). No measured shift was compared for Zr.", "limits": "There is no silicon channel, gate metal or fixed charge, and the layer was put at the interface by hand. The potentials have no explicit long-range electrostatics. PET-MAD's energies favour large dipoles more than r²SCAN's do, so it probably exaggerates differences between layers. The slab's free faces can set its gap. The melt's height is fixed by an assumed volume for each oxide, which the added thickness mostly repeats.", "note": "This is one small glass. Its step scatters from glass to glass by 0.6 to 1.2 V, depending on the layer, so only the mean of many is a prediction. A state's shares are as our DFT code divides it among the atoms, and another division would give other shares.", "caution": "Some of these results are doubtful; see the notes after them.", "zero_of_the_shifts": "The blank only adds HfO₂ to HfO₂, which should shift nothing, yet its vacuum step lies 0.21 ± 0.05 V from that of the stack with no layer, for an unknown cause. So the zero of these shifts is unsure by about that much, and those from the blank were mostly more negative than the measured ones. This layer's mean shift is negative from the blank and positive from the stack with no layer, so the calculation doesn't show which way it moves a threshold.", "threshold_shift_of_all_cells_V": {"mean": -0.064, "standard_error": 0.065, "cells": 128, "mean_from_the_stack_with_no_layer": 0.15}, "r2SCAN": {"vacuum_step_hafnia_less_silica_eV": -1.397, "slab_gap_eV": 4.143, "highest_filled_state_shares": {"O": 0.95, "Si": 0.02, "Hf": 0.02, "Dy": 0.0, "Zr": 0.01}, "lowest_empty_state_shares": {"O": 0.4, "Si": 0.0, "Hf": 0.59, "Dy": 0.0, "Zr": 0.0}, "threshold_shift_V": 0.208, "largest_force_left_eV_per_angstrom": 0.098, "dopants": {"Dy": {"effective_coordination_number": 5.35, "oxygen_bond_angstrom": 2.243, "share_of_its_oxygens_on_Si": 0.36, "share_of_its_oxygens_on_Hf": 0.82}, "Zr": {"effective_coordination_number": 4.13, "oxygen_bond_angstrom": 2.018, "share_of_its_oxygens_on_Si": 0.14, "share_of_its_oxygens_on_Hf": 0.86}}, "Si_O_Si_bridges": 43, "oxygens_on_one_Si": 10, "O_O_bonds": 0}, "structure_from_the_learned_potentials": {"cell_angstrom": [10.5, 10.5, 28.0], "elements": "O O Si O O O O O O O Si O O O Si Si O O Si Si O O Si Si O O Si O Si Si O Si Si Si Si Si O Si Si O Si O Si O O O O O Si O O O O O O Si O O O O O O O Si O O Si O O O O O O Hf Hf Hf O O O Hf O O O O O Hf O O O Hf Hf Hf O O O Hf O O O O O Hf O O O O O O O Hf O O O O Hf O Hf O O Hf Hf O O O Hf O O O O O Hf O Hf Hf Hf Hf O Hf O O O Hf O Hf O O O O Dy O O Zr O Zr Dy", "tags": "10100010110100101111011010000011100011111111101011110000100000100001011122112221211122111112122221211212212122121111121221112222222111121112222111111111111", "positions_angstrom": [[8.701, 8.916, 10.058], [10.096, 2.97, 6.124], [2.266, 0.179, 11.304], [10.276, 7.886, 8.247], [8.275, 9.634, 7.604], [0.673, 5.413, 7.366], [8.46, 4.619, 10.462], [6.567, 9.819, 5.459], [0.423, 5.819, 9.645], [10.408, 2.05, 14.378], [7.968, 6.648, 6.473], [4.676, 7.35, 12.054], [10.433, 0.871, 7.668], [6.603, 4.826, 8.465], [8.463, 7.804, 11.233], [10.237, 1.318, 6.114], [3.277, 1.35, 10.86], [9.43, 4.132, 15.814], [10.327, 2.783, 15.814], [1.692, 4.019, 11.665], [8.426, 7.992, 5.617], [1.47, 0.079, 15.162], [5.318, 5.764, 12.354], [3.906, 7.888, 8.023], [1.318, 5.439, 12.303], [9.047, 0.356, 5.49], [1.273, 0.52, 8.5], [5.052, 3.951, 6.643], [8.095, 9.594, 5.991], [8.754, 8.41, 8.556], [5.791, 5.01, 10.992], [3.563, 8.068, 11.042], [3.088, 2.493, 9.711], [2.573, 0.771, 5.96], [4.541, 2.48, 7.094], [5.128, 10.182, 6.124], [1.256, 0.568, 12.494], [0.527, 0.6, 13.949], [0.974, 6.986, 12.027], [3.243, 3.946, 15.188], [7.063, 5.311, 10.006], [9.9, 7.175, 11.637], [3.663, 3.649, 13.676], [2.8, 3.916, 10.435], [2.31, 3.135, 12.874], [2.347, 10.496, 7.395], [2.106, 7.407, 10.866], [4.578, 6.407, 7.874], [9.988, 4.45, 9.911], [0.286, 3.521, 10.984], [7.381, 6.833, 10.498], [6.165, 10.274, 13.599], [7.896, 7.128, 8.042], [5.435, 1.147, 6.806], [3.135, 2.264, 6.298], [9.962, 4.317, 7.086], [1.301, 7.846, 13.32], [4.354, 2.448, 8.701], [2.32, 7.533, 7.784], [6.473, 6.124, 6.116], [8.878, 5.3, 6.363], [1.109, 0.936, 5.279], [4.141, 8.362, 9.564], [0.96, 6.769, 8.26], [9.624, 3.639, 8.533], [4.681, 8.892, 7.009], [5.628, 5.337, 7.266], [1.77, 2.038, 8.89], [3.78, 10.468, 5.2], [3.314, 9.486, 11.866], [1.252, 2.787, 16.616], [1.416, 10.216, 9.936], [5.745, 5.656, 20.789], [7.0, 2.154, 22.371], [8.212, 3.757, 17.498], [5.596, 2.153, 18.608], [8.468, 5.658, 20.976], [5.746, 2.155, 20.789], [5.708, 0.406, 22.746], [3.4, 7.358, 17.238], [5.706, 7.411, 22.745], [2.094, 7.382, 18.982], [6.974, 3.842, 19.081], [8.876, 7.555, 14.929], [0.453, 3.907, 22.737], [9.584, 7.407, 21.264], [4.049, 0.056, 14.978], [10.015, 7.319, 19.086], [7.269, 5.568, 17.086], [2.934, 0.168, 16.695], [8.443, 10.423, 17.495], [7.002, 9.153, 22.371], [4.335, 9.279, 17.296], [3.22, 2.157, 20.985], [5.748, 9.152, 20.787], [9.582, 3.907, 21.263], [0.454, 0.406, 22.738], [9.97, 9.215, 17.062], [8.47, 9.156, 20.977], [1.812, 3.845, 18.839], [9.813, 0.36, 19.153], [4.332, 7.409, 21.275], [1.868, 5.779, 16.991], [8.149, 7.405, 22.794], [2.894, 3.907, 22.797], [6.954, 0.629, 18.69], [5.706, 3.909, 22.746], [9.749, 3.967, 18.94], [8.147, 3.907, 22.789], [1.745, 9.156, 22.37], [7.343, 8.769, 17.777], [0.452, 7.406, 22.738], [4.043, 1.977, 17.068], [1.904, 8.788, 16.946], [5.792, 5.471, 18.643], [1.723, 0.526, 18.332], [0.573, 2.18, 18.635], [0.496, 5.651, 20.781], [4.478, 5.568, 17.111], [1.746, 5.654, 22.369], [7.001, 5.657, 22.37], [3.627, 7.718, 15.219], [4.518, 0.484, 19.234], [4.906, 7.361, 19.004], [9.583, 0.408, 21.265], [3.218, 9.159, 20.985], [2.894, 0.407, 22.8], [3.218, 5.658, 20.983], [0.493, 2.155, 20.783], [8.149, 0.405, 22.792], [4.334, 0.408, 21.276], [6.668, 2.637, 16.842], [7.864, 9.387, 14.201], [0.69, 9.056, 18.642], [5.743, 9.345, 18.719], [4.334, 3.909, 21.274], [4.456, 3.923, 19.029], [3.063, 3.977, 17.122], [7.753, 8.479, 12.457], [0.495, 9.152, 20.783], [8.466, 2.156, 20.976], [1.747, 2.156, 22.369], [2.892, 7.407, 22.798], [0.855, 5.778, 18.756], [9.839, 9.989, 13.95], [9.509, 1.961, 17.082], [4.012, 5.057, 12.921], [4.947, 2.707, 13.623], [5.765, 1.446, 15.066], [6.48, 5.825, 13.484], [7.711, 0.302, 15.68], [4.603, 8.919, 14.014], [6.299, 8.134, 15.02], [7.301, 6.471, 15.193], [0.528, 8.384, 15.202]]}, "structure_after_r2SCAN": {"cell_angstrom": [10.5, 10.5, 28.0], "elements": "O O Si O O O O O O O Si O O O Si Si O O Si Si O O Si Si O O Si O Si Si O Si Si Si Si Si O Si Si O Si O Si O O O O O Si O O O O O O Si O O O O O O O Si O O Si O O O O O O Hf Hf Hf O O O Hf O O O O O Hf O O O Hf Hf Hf O O O Hf O O O O O Hf O O O O O O O Hf O O O O Hf O Hf O O Hf Hf O O O Hf O O O O O Hf O Hf Hf Hf Hf O Hf O O O Hf O Hf O O O O Dy O O Zr O Zr Dy", "tags": "10100010110100101111011010000011100011111111101011110000100000100001011122112221211122111112122221211212212122121111121221112222222111121112222111111111111", "positions_angstrom": [[8.666, 8.927, 10.049], [10.096, 2.97, 6.124], [2.143, 0.232, 11.312], [10.276, 7.886, 8.247], [8.275, 9.634, 7.604], [0.673, 5.413, 7.366], [8.399, 4.633, 10.46], [6.567, 9.819, 5.459], [0.367, 5.828, 9.637], [10.103, 2.142, 14.267], [7.968, 6.648, 6.473], [4.538, 7.373, 12.022], [10.433, 0.871, 7.668], [6.603, 4.826, 8.465], [8.357, 7.824, 11.207], [10.237, 1.318, 6.114], [3.19, 1.381, 10.884], [9.044, 4.208, 15.717], [9.968, 2.871, 15.707], [1.612, 4.069, 11.612], [8.426, 7.992, 5.617], [1.136, 0.178, 15.114], [5.191, 5.791, 12.308], [3.906, 7.888, 8.023], [1.232, 5.487, 12.266], [9.047, 0.356, 5.49], [1.273, 0.52, 8.5], [5.052, 3.951, 6.643], [8.095, 9.594, 5.991], [8.754, 8.41, 8.556], [5.687, 5.033, 10.955], [3.448, 8.107, 11.009], [3.069, 2.512, 9.703], [2.573, 0.771, 5.96], [4.541, 2.48, 7.094], [5.128, 10.182, 6.124], [1.08, 0.621, 12.459], [0.24, 0.686, 13.862], [0.861, 7.028, 11.99], [3.042, 3.968, 15.132], [6.998, 5.314, 10.01], [9.774, 7.163, 11.628], [3.509, 3.702, 13.632], [2.744, 3.948, 10.398], [2.181, 3.168, 12.822], [2.347, 10.496, 7.395], [1.994, 7.446, 10.814], [4.578, 6.407, 7.874], [9.923, 4.472, 9.902], [0.216, 3.536, 10.967], [7.287, 6.848, 10.468], [5.847, 10.254, 13.533], [7.896, 7.128, 8.042], [5.435, 1.147, 6.806], [3.135, 2.264, 6.298], [9.962, 4.317, 7.086], [1.169, 7.945, 13.249], [4.354, 2.448, 8.701], [2.32, 7.533, 7.784], [6.473, 6.124, 6.116], [8.878, 5.3, 6.363], [1.109, 0.936, 5.279], [4.086, 8.395, 9.558], [0.96, 6.769, 8.26], [9.624, 3.639, 8.533], [4.681, 8.892, 7.009], [5.628, 5.337, 7.266], [1.768, 2.041, 8.87], [3.78, 10.468, 5.2], [3.168, 9.51, 11.855], [0.883, 2.906, 16.519], [1.355, 10.228, 9.933], [5.323, 5.693, 20.693], [6.578, 2.191, 22.275], [7.824, 3.777, 17.416], [5.202, 2.181, 18.52], [8.046, 5.695, 20.88], [5.324, 2.192, 20.693], [5.286, 0.442, 22.65], [3.044, 7.399, 17.181], [5.284, 7.448, 22.649], [1.698, 7.432, 18.914], [6.581, 3.872, 18.99], [8.639, 7.629, 14.877], [0.031, 3.944, 22.641], [9.162, 7.443, 21.168], [3.719, 0.075, 14.909], [9.614, 7.358, 18.977], [6.92, 5.606, 17.031], [2.599, 0.217, 16.631], [8.071, 10.46, 17.408], [6.58, 9.19, 22.275], [3.996, 9.316, 17.203], [2.798, 2.194, 20.889], [5.326, 9.188, 20.691], [9.16, 3.943, 21.167], [0.032, 0.443, 22.642], [9.612, 9.278, 16.959], [8.048, 9.192, 20.881], [1.415, 3.896, 18.768], [9.405, 0.411, 19.053], [3.91, 7.446, 21.179], [1.521, 5.829, 16.916], [7.727, 7.441, 22.698], [2.472, 3.943, 22.701], [6.562, 0.659, 18.595], [5.284, 3.946, 22.65], [9.335, 3.974, 18.868], [7.725, 3.943, 22.693], [1.323, 9.192, 22.274], [6.972, 8.805, 17.674], [0.03, 7.443, 22.642], [3.677, 2.007, 16.997], [1.553, 8.843, 16.88], [5.42, 5.51, 18.558], [1.326, 0.582, 18.233], [0.191, 2.238, 18.539], [0.074, 5.687, 20.685], [4.121, 5.618, 17.038], [1.324, 5.691, 22.273], [6.579, 5.693, 22.274], [3.287, 7.752, 15.186], [4.114, 0.513, 19.137], [4.516, 7.401, 18.916], [9.161, 0.444, 21.169], [2.796, 9.196, 20.889], [2.471, 0.444, 22.704], [2.796, 5.695, 20.887], [0.07, 2.191, 20.687], [7.727, 0.442, 22.696], [3.912, 0.444, 21.18], [6.305, 2.64, 16.767], [7.565, 9.414, 14.12], [0.303, 9.111, 18.545], [5.376, 9.382, 18.633], [3.912, 3.946, 21.178], [4.061, 3.962, 18.926], [2.705, 4.037, 17.048], [7.59, 8.524, 12.381], [0.073, 9.188, 20.687], [8.044, 2.192, 20.88], [1.325, 2.193, 22.273], [2.47, 7.443, 22.702], [0.474, 5.835, 18.676], [9.558, 10.07, 13.838], [9.158, 2.021, 16.958], [3.874, 5.114, 12.893], [4.79, 2.764, 13.546], [5.448, 1.44, 14.998], [6.359, 5.825, 13.424], [7.408, 0.347, 15.577], [4.288, 8.916, 13.972], [6.018, 8.102, 14.906], [7.102, 6.491, 15.152], [0.242, 8.484, 15.097]]}, "notes_on_the_results": {"known_limit": "Where our DFT code holds a lanthanide's 4f shell in the core, it uses pslibrary's PAW files with an added f projector. That projector was set by agreement with VASP, so a repeat in VASP isn't wholly independent. "}, "run_times": ["melt and quench of 2 cells with the learned potential PET-MAD, 64 runs (155 atoms): 1,913 to 5,503 s each on 4 vCPUs (AMD EPYC, Intel Xeon).", "r²SCAN relaxation in our DFT code, 128 runs (155 atoms): 96 to 713 s each on 16 vCPUs (AMD EPYC, Intel Xeon).", "HSE06 single point in our DFT code, 4 runs (155 atoms): 552 to 812 s each on 16 vCPUs (AMD EPYC)."]}